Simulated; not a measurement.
{"formula": "(NH4)2Mg3(HPO4)4·8H2O", "space_group": "P-1", "property": "spin–orbit splittings at the band edges", "method": {"name": "r²SCAN with spin–orbit coupling", "program": "dft", "known_error": "In our tests on 11 semiconductors with no atom heavier than tellurium, r²SCAN's split-off energies were typically 5% under the measured ones (in Carrier and Wei, arXiv:cond-mat/0403409), while its gaps are usually too narrow, and its spin splittings have had only one test against measurement (Sakano et al., arXiv:1205.3005)."}, "notes": ["The bands, and so the gap, were made self-consistent with spin–orbit coupling, with no atom moved.", "The crystal has an inversion, which with time reversal keeps every level twofold, so no band's spins are split.", "Coordinates of k are in the reciprocal axes of the conventional cell.", "The remaining notes are on the crystal's structure and ground state.", "The gap in r²SCAN+rVV10 is typically 20 to 30% too narrow, by our tests."], "values": {"r²SCAN_gap_without_the_coupling_eV": 5.91, "r²SCAN_gap_with_the_coupling_eV": 5.91, "valence_top_at": "near k = (0.25, −0.33, 0)", "conduction_bottom_at": "Γ", "valence_spin_splitting_meV": 0, "valence_spin_splitting_coefficient_α_eV_Å": 0, "conduction_spin_splitting_meV": 0, "conduction_spin_splitting_coefficient_α_eV_Å": 0}, "structure": {"cell": {"a": 6.658, "b": 7.552, "c": 10.673, "alpha": 105.26, "beta": 96.99, "gamma": 98.3}, "sites": [["N", "2i", 0.3149, 0.5292, 0.2099], ["H", "2i", 0.0154, 0.7774, 0.7222], ["H", "2i", 0.1014, 0.8207, 0.4134], ["H", "2i", 0.1522, 0.3782, 0.7309], ["H", "2i", 0.1841, 0.2691, 0.9093], ["H", "2i", 0.1786, 0.4344, 0.18], ["H", "2i", 0.2665, 0.0511, 0.2342], ["H", "2i", 0.2883, 0.8795, 0.1166], ["H", "2i", 0.2995, 0.9645, 0.4167], ["H", "2i", 0.3025, 0.6335, 0.2918], ["H", "2i", 0.3036, 0.1189, 0.6572], ["H", "2i", 0.3248, 0.0658, 0.7875], ["H", "2i", 0.3425, 0.5863, 0.134], ["H", "2i", 0.3791, 0.2178, 0.9784], ["H", "2i", 0.4312, 0.459, 0.2316], ["Mg", "1a", 0, 0, 0], ["Mg", "2i", 0.3371, 0.7644, 0.5995], ["P", "2i", 0.2021, 0.303, 0.4682], ["P", "2i", 0.2457, 0.6588, 0.871], ["O", "2i", 0.0162, 0.7796, 0.6288], ["O", "2i", 0.0627, 0.7629, 0.8723], ["O", "2i", 0.1467, 0.4412, 0.827], ["O", "2i", 0.1599, 0.2553, 0.5945], ["O", "2i", 0.1971, 0.966, 0.1492], ["O", "2i", 0.2301, 0.1709, 0.9438], ["O", "2i", 0.2531, 0.84, 0.4271], ["O", "2i", 0.2586, 0.5069, 0.4806], ["O", "2i", 0.3548, 0.1892, 0.4038], ["O", "2i", 0.3713, 0.7011, 0.0078], ["O", "2i", 0.3808, 0.0482, 0.7056], ["O", "2i", 0.3762, 0.6926, 0.7695]], "relaxed_in": "r²SCAN+rVV10", "starting_structure": "a measured one from the Crystallography Open Database"}, "ground_state": {"method": "r²SCAN+rVV10", "program": "dft", "energy_above_hull_meV_per_atom": 0, "magnetic_order": "none"}, "notes_on_the_results": {"notes": ["Without the coupling, neither edge is a threefold level that lies clear of the other bands, so no split-off energy is given."]}, "run_times": {"this_property": ["r²SCAN single point, 2 runs (61 atoms): 10 s (24 k-points) and 21 s (96 k-points) on 16 vCPUs (AMD EPYC).", "r²SCAN single point with band energies, 2 runs (61 atoms, 24 k-points): 14 s (bands at 22 k-points) and 26 s (bands at 91 k-points) on 16 vCPUs (AMD EPYC).", "r²SCAN+SOC single point with band energies (61 atoms, 24 k-points, with a search for the band edges over many further k-points): 43 s on 16 vCPUs (AMD EPYC).", "Together these used 30 vCPU-minutes."]}}